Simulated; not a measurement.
{"formula": "Co2PdPt", "space_group": "P4/nmm", "property": "relaxed structure and formation energy", "method": {"name": "r²SCAN", "program": "dft", "known_error": "On magnetic metals in our tests, it missed measured formation enthalpies by 0.08 eV per atom and volumes by 2% on average. Its competing phases and elements may have used any of our builds. Put on one zero, their energies agreed within 0.13 meV per atom in nine of ten, but about one magnetic run in fifty ended in another state."}, "notes": ["A learned potential took the relaxation's first steps, and DFT finished it. No distortion of lower symmetry was looked for, except any that an order of spins or orbitals brings, so the crystal may be unstable against one.", "The values with spin–orbit coupling rest on a further run, with no atom moved and the spins started along c. All the others leave it out.", "The hull is built from a list of measured and predicted phases of these elements, in the same method. Most of those were relaxed by a learned potential and then loosely by DFT, which in a few left the potential's cell as it was.", "In our tests the cohesive energies of 22 transition metals missed by 0.4 eV per atom on average, and a compound carries its elements' errors in proportion.", "The states at the Fermi level are averaged over about 0.1 eV.", "A label such as Co1 counts that element's sites, in the structure's order.", "The formation energy is relative to ferromagnetic fcc Co (lower in r²SCAN than its usual form), fcc Pd (ferromagnetic in r²SCAN, unlike the real metal; the moments lower that metal by about 10 meV per Pd atom) and fcc Pt.", "r²SCAN puts the magnetic metals Cr, Fe and Co too low in energy beside many of their compounds, so one that has been made can seem unstable, most of all where that element is among its competing phases. In our tests, the formation energies of CoSb, Co₂P, Zr₂Co, HfCo₂, FeGe, FeSi and Cr₃Si lay about 0.1 to 0.2 eV per atom above measured ones, but those of Pt's alloys with Cr or Fe (CrPt₃, FePt, FePt₃ and Fe₃Pt) lay about as far below.", "r²SCAN can give a metal moments that are too large, or that the real one lacks, and can choose the wrong order."], "values": {"formation_energy_eV_per_atom": -0.065, "energy_above_hull_meV_per_atom": 34, "cohesive_energy_eV_per_atom": 4.87, "band_gap_eV": 0.0, "states_at_fermi_level_per_eV_per_atom": 0.69, "unenhanced_sommerfeld_coefficient_mJ_per_K2_per_mol_of_atoms": 1.62, "density_g_per_cm3": 13.22, "volume_Å3_per_atom": 13.17, "magnetic_order": "ferromagnetic", "kind_of_order_is_decided_in_this_method": true, "net_moment_μB_per_formula_unit": 4.69, "formation_energy_with_spin_orbit_eV_per_atom": -0.059, "band_gap_with_spin_orbit_eV": 0.0, "states_at_fermi_level_with_spin_orbit_per_eV_per_atom": 0.71, "dimensions_of_bonding": 3, "is_polar": false, "nearest_neighbours_Å": {"Co–Co": 2.44, "Co–Pd": 2.62, "Co–Pt": 2.65}, "neighbours": {"Co1": "8 Co (4 at 2.44 and 4 at 2.68 Å) and 4 Pt at 2.65 Å [cuboctahedron]", "Co2": "4 Pd at 2.62 Å, 4 Pt at 2.65 Å and 4 Co at 2.68 Å [cuboctahedron]", "Pd": "4 Co at 2.62 Å and 8 Pd (4 at 2.68 and 4 at 2.82 Å) [cuboctahedron]", "Pt": "8 Co at 2.65 Å and 4 Pt at 2.68 Å [cuboctahedron]"}, "shortest_distances_of_other_pairs_Å": {"Pd–Pt": 3.67}, "lowest_mixture_of_other_formulas": [{"formula": "Co3Pt", "space_group": "P6_3/mmc", "share_of_atoms": 0.561, "formation_energy_eV_per_atom": -0.117, "structure_is_from": "the Materials Project"}, {"formula": "CoPd8", "space_group": "I4/mmm", "share_of_atoms": 0.22, "formation_energy_eV_per_atom": -0.021, "structure_is_from": "OQMD"}, {"formula": "CoPdPt2", "space_group": "P4/mmm", "share_of_atoms": 0.22, "formation_energy_eV_per_atom": -0.133, "structure_is_by_analogy": true}], "energy_above_that_mixture_meV_per_atom": 34}, "structure": {"origin_choice": 2, "cell": {"a": 2.679, "c": 14.68}, "sites": [["Co", "2c", 0.25, 0.25, 0.0523], ["Co", "2c", 0.25, 0.25, 0.3054], ["Pd", "2c", 0.25, 0.25, 0.5713], ["Pt", "2c", 0.25, 0.25, 0.8212]], "relaxed_in": "r²SCAN", "before_relaxation": {"source": "a calculated one from the Alexandria database", "space_group": "P4/nmm", "origin_choice": 2, "cell": {"a": 2.69, "c": 14.801}, "sites": [["Co", "2c", 0.25, 0.25, 0.0518], ["Co", "2c", 0.25, 0.25, 0.3052], ["Pd", "2c", 0.25, 0.25, 0.5718], ["Pt", "2c", 0.25, 0.25, 0.8199]]}}, "notes_on_the_results": {"notes": ["Another structure of this formula, one built by analogy with a form of Mn₂PdPt, in space group Fm-3m, lies 69 meV per atom above the crystal."]}, "run_times": {"relaxation_and_ground_state": ["The learned potential PET-OMat, first guess at the structure, which DFT may not use (8 atoms): 7 s on 4 vCPUs (Intel Xeon).", "r²SCAN single point, 15 runs: from 9 s (8 atoms, 324 k-points, light settings) to 51 s (16 atoms, 162 k-points, spin-polarised, light settings) on 4 vCPUs (Intel Xeon), summing to 6.2 min.", "r²SCAN single point, 7 runs (spin-polarised): from 9 s (16 atoms, 196 k-points, light settings) to 62 s (16 atoms, 400 k-points) on 16 vCPUs, summing to 4.1 min.", "r²SCAN relaxation, 3 runs (spin-polarised): from 17 s (8 atoms, 392 k-points, 6 steps) to 3.7 min (16 atoms, 180 k-points, 11 steps) on 16 vCPUs, summing to 5.5 min.", "r²SCAN single point with band energies (8 atoms, 900 k-points, bands at 213 k-points, spin-polarised): 26 s on 16 vCPUs (Intel Xeon).", "r²SCAN single point with density of states (8 atoms, 162 k-points, 1,296-point k-mesh for the density of states, spin-polarised): 30 s on 4 vCPUs (Intel Xeon).", "r²SCAN+SOC single point with density of states (8 atoms, 162 k-points, 1,296-point k-mesh for the density of states): 43 s on 16 vCPUs (Intel Xeon).", "Together these used 3.3 vCPU-hours."]}}